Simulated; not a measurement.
{"formula": "Ba3ZrF10", "space_group": "Cmcm", "property": "orbital make-up of the electronic states", "method": {"name": "r²SCAN, with Löwdin's projections of the states", "program": "our DFT code", "known_error": "In our tests on 61 crystals, our DFT code and VASP agreed within 0.05 eV on a centre and 1 point on a share nine times in ten, but another choice of orbitals often changes a share by 10 to 60% of itself, and typically moves a centre by 0.1 eV, or by 0.3 for an early metal's d and 0.7 for a metal's p."}, "notes": ["Our DFT code projects the states on free atoms' orbitals, made orthogonal by Löwdin's method, and our own script averages over energy, so counts and shares are approximate.", "A shell's centre is the mean energy of the middle 80% of its filled states, over all its element's atoms, and its marks are the means around their 10% and 90% points. Its count includes its share of the bonds, so a formally empty shell has one too.", "What a shell has below the lowest energy that is counted, as in the 2s bands of N, O and F, is left out, so its count can be short.", "Energies are from the valence-band top, and states are counted down to −12 eV, or −17 for Ba 5p. A shell may have gaps between its marks, so its centre is a mean and needn't be a level. Weight in a distant band can pull a mark far out, and the centre too.", "The shares of the highest filled and the lowest empty state are means over any states that are degenerate with them. Those within 0.3 eV can differ, since a flatter band nearby can outweigh that state.", "The rest of the states lies in shells that aren't named, such as most elements' outer s, or in no orbital, as between the atoms. Most metals' empty p shells aren't projected on, so their neighbours' counts and shares take in part of that weight.", "The empty d shell of Ba is projected on for the shares, and not for the counts.", "The d shell of Ba is wide enough to take in part of the neighbours' states, so its weight in the filled states can be too high.", "These states are calculated without spin–orbit coupling, which would split Ba 5p.", "The remaining notes are on the crystal's structure and ground state.", "The gap of a halide in r²SCAN is typically 25 to 35% too narrow, by our tests."], "values": {"filled_shells": {"Ba 5p": {"electrons_per_atom": 5.9, "centre_eV": -8.31, "lower_mark_eV": -8.5, "upper_mark_eV": -7.0}, "Zr 4d": {"electrons_per_atom": 1.5, "centre_eV": -2.63, "lower_mark_eV": -3.0, "upper_mark_eV": -1.8}, "F 2p": {"electrons_per_atom": 5.7, "centre_eV": -1.21, "lower_mark_eV": -2.7, "upper_mark_eV": -0.3}}, "shares_within_0.3_eV_of_the_valence_band_top_percent": {"F 2p": 97, "Ba 5d": 1, "the rest": 2}, "shares_within_0.3_eV_of_the_conduction_band_bottom_percent": {"Zr 4d": 83, "F 2p": 11, "Ba 5d": 2, "the rest": 4}, "shares_of_the_highest_filled_state_percent": {"F 2p": 98, "the rest": 1}, "shares_of_the_lowest_empty_state_percent": {"Zr 4d": 82, "F 2p": 10, "Ba 5d": 1, "the rest": 6}}, "structure": {"cell": {"a": 10.989, "b": 13.303, "c": 6.093}, "sites": [["Ba", "4c", 0, 0.1116, 0.25], ["Ba", "8g", 0.2139, 0.3882, 0.25], ["Zr", "4c", 0, 0.6795, 0.25], ["F", "8e", 0.1386, 0, 0], ["F", "8f", 0, 0.3979, 0.0404], ["F", "8g", 0.1628, 0.5955, 0.25], ["F", "16h", 0.1171, 0.2313, 0.5399]], "relaxed_in": "r²SCAN", "starting_structure": "a calculated one from the Materials Project"}, "ground_state": {"method": "r²SCAN", "program": "our DFT code", "energy_above_hull_meV_per_atom": 3, "magnetic_order": "none"}, "notes_on_the_results": {"notes": ["The highest energy at which Ba 5p holds most of the states is −8.02 eV, and the next band begins 4.85 eV above that."]}, "run_times": {"this_property": ["Our DFT code, r²SCAN single point with density of states, 2 runs (28 atoms, 36 k-points, 441-point k-mesh for the density of states): 42 to 44 s each on 16 vCPUs (AMD EPYC).", "Of these, the runs added for the analysis of the shells (methods run: r²SCAN) used 11 vCPU-minutes.", "Of these, the runs added for the analysis of the band edges (methods run: r²SCAN) used 12 vCPU-minutes.", "A calculation may also rest on runs that weren't added for it."]}}